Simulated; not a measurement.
{"material": "amorphous SiO₂/largely crystalline HfO₂ with an oxide layer of 75% Ce and 25% Gd", "family": "dipole layers between amorphous silica and largely crystalline hafnia", "design": {"dopant": "Ce", "codopant": "Gd", "share": 25}, "added_cations_1e14_per_cm2": {"Ce": 5.44, "Gd": 1.81}, "method": "Learned potentials made this structure. NEP89 quenched the two films, and PET-MAD relaxed them, and then, with every mass set to 25 u, melted the middle of the stack at 5000 K, held it at 3200 K for 4.5 ps, cooled it to 1400 K in 9 ps and then to 100 K, and relaxed it. r²SCAN in VASP at 420 eV (PAW, Γ point, dipole correction) then relaxed it for up to 12 steps, towards 0.12 eV/Å. Atoms tagged 0 stayed where the potentials put them, and those tagged 2 moved as one body. A threshold shift is the vacuum step of a blank, which is the same stack with a layer of HfO₂, less this stack's. The learned potential is poor for open 4f shells, so it melted Y in place of Gd, and only the DFT relaxation tells the two apart. There Gd is trivalent, with its 4f electrons held in the core, so their levels are left out of the gap. Our DFT code has no PAW file of Eu, Gd or Yb with 4f in the core, so VASP calculated these cells. The undoped ones are our DFT code's.", "check_against_measurements": "This method missed its check: for six elements, differences between mean shifts were 0.32 V off, where 0.25 was allowed and predicting no change gives 0.44. That supports a large change's direction, and not its size. The other quantities are unchecked. No measured shift was compared for Ce. Measured with Gd alone, in other stacks: about −0.35 V from a cap of unknown dose, though +0.11 V without the gate's silicon overlayer (Caraveo-Frescas et al., Applied Physics Letters, 2012).", "limits": "There is no silicon channel, gate metal or fixed charge, and the layer was put at the interface by hand. The potentials have no explicit long-range electrostatics. PET-MAD's energies favour large dipoles more than r²SCAN's do, so it probably exaggerates differences between layers. The slab's free faces can set its gap. The melt's height is fixed by an assumed volume for each oxide, which the added thickness mostly repeats.", "note": "This is one small glass. Its step scatters from glass to glass by 0.6 to 1.2 V, depending on the layer, so only the mean of many is a prediction. A state's shares are of its weight inside VASP's PAW spheres, and another division would give other shares.", "zero_of_the_shifts": "The blank only adds HfO₂ to HfO₂, which should shift nothing, yet its vacuum step lies 0.26 ± 0.05 V from that of the stack with no layer, for an unknown cause. So the zero of these shifts is unsure by about that much, and those from the blank were mostly more negative than the measured ones.", "threshold_shift_of_all_cells_V": {"mean": -0.508, "standard_error": 0.065, "cells": 121, "mean_from_the_stack_with_no_layer": -0.233}, "r2SCAN": {"vacuum_step_hafnia_less_silica_eV": -1.262, "slab_gap_eV": 1.233, "highest_filled_state_shares": {"Si": 0.0, "O": 0.93, "Hf": 0.05, "Ce": 0.01, "Gd": 0.01}, "lowest_empty_state_shares": {"Si": 0.0, "O": 0.01, "Hf": 0.0, "Ce": 0.99, "Gd": 0.0}, "threshold_shift_V": -1.043, "largest_force_left_eV_per_angstrom": 0.122, "dopants": {"Ce": {"effective_coordination_number": 5.37, "oxygen_bond_angstrom": 2.26, "share_of_its_oxygens_on_Si": 0.55, "share_of_its_oxygens_on_Hf": 0.72}, "Gd": {"effective_coordination_number": 6.0, "oxygen_bond_angstrom": 2.348, "share_of_its_oxygens_on_Si": 0.27, "share_of_its_oxygens_on_Hf": 0.82}}, "Si_O_Si_bridges": 38, "oxygens_on_one_Si": 20, "O_O_bonds": 0}, "structure_from_the_learned_potentials": {"cell_angstrom": [10.5, 10.5, 30.0], "elements": "Si O Si Si Si O O Si O O Si O O O O O Si O Si O O O O Si O Si Si O O O O Si O O O Si Si Si O O O Si Si Si Si O Si O O O O O O Si O O Si O O O O O O O O O Si O O Si O O Hf Hf O O O O Hf O Hf O O O O O O O Hf O O O O Hf Hf O O O Hf Hf O O Hf Hf O O O Hf O O O O O O O Hf Hf O Hf O O O O O O O O Hf O Hf O Hf Hf O O Hf O Hf O Hf O Hf Hf O O Ce O Ce Ce O O O Gd Gd O O O O Ce O Ce O O Ce O O O", "tags": "00010100000110000111010101100011010000111011011010101100001101001110101121222121112211121121222212212221221122112221221111221112121121122122111111111111111111111111111", "positions_angstrom": [[4.517, 4.554, 6.429], [3.075, 4.313, 7.123], [4.161, 9.939, 6.447], [9.942, 8.077, 12.492], [8.043, 7.101, 6.512], [4.364, 0.488, 10.464], [4.951, 3.144, 5.773], [3.866, 0.668, 8.927], [1.1, 3.578, 8.79], [8.564, 9.489, 8.878], [5.426, 1.963, 6.79], [4.565, 0.432, 13.028], [9.187, 0.91, 13.567], [9.339, 2.092, 8.518], [1.422, 2.11, 6.682], [8.844, 5.83, 5.916], [1.598, 0.598, 7.263], [6.656, 4.3, 11.808], [2.608, 8.47, 14.713], [6.809, 9.258, 10.892], [9.036, 8.365, 6.574], [4.047, 2.72, 11.674], [6.899, 2.22, 7.356], [3.371, 4.017, 12.32], [2.257, 0.732, 8.741], [5.761, 5.561, 11.456], [8.353, 9.389, 10.465], [7.51, 6.721, 8.01], [4.508, 1.939, 8.144], [8.569, 0.456, 6.621], [9.08, 0.242, 11.032], [9.941, 5.374, 13.669], [5.689, 4.797, 7.536], [4.173, 5.316, 11.813], [2.621, 10.382, 6.227], [6.006, 6.187, 8.309], [9.541, 4.578, 6.631], [8.461, 1.982, 7.136], [1.319, 7.528, 18.631], [5.78, 6.058, 9.895], [6.22, 1.108, 16.74], [9.264, 9.726, 7.411], [4.933, 1.395, 11.755], [8.326, 6.185, 17.361], [1.624, 3.633, 7.236], [6.146, 9.035, 14.012], [10.072, 0.442, 12.285], [5.227, 0.574, 5.975], [8.834, 8.347, 13.647], [0.638, 4.596, 6.372], [0.683, 1.613, 11.992], [5.017, 7.252, 7.588], [0.131, 5.225, 15.128], [3.161, 3.311, 15.418], [9.304, 4.631, 8.265], [4.519, 5.859, 5.438], [5.155, 7.275, 5.961], [0.322, 10.137, 7.455], [0.068, 6.576, 12.734], [10.167, 3.806, 13.158], [6.736, 7.377, 5.577], [8.52, 7.031, 15.984], [4.384, 8.617, 5.54], [4.37, 9.854, 8.086], [1.85, 4.036, 11.75], [9.88, 3.523, 10.729], [0.488, 3.214, 11.89], [8.979, 3.137, 6.114], [9.613, 5.122, 17.55], [10.008, 3.449, 9.15], [6.513, 1.62, 11.744], [8.338, 3.29, 15.536], [3.615, 2.968, 23.041], [1.802, 6.829, 20.437], [8.858, 1.557, 22.556], [3.617, 1.596, 24.516], [1.868, 4.086, 22.739], [1.945, 0.032, 18.937], [0.116, 2.971, 23.037], [7.24, 2.595, 20.849], [5.4, 1.997, 20.297], [1.612, 2.995, 15.754], [5.363, 1.557, 22.555], [3.613, 6.856, 24.487], [1.949, 2.632, 18.689], [0.115, 8.08, 20.885], [0.002, 0.395, 20.547], [1.87, 9.342, 22.727], [3.451, 4.258, 18.524], [8.259, 0.16, 19.206], [7.115, 4.416, 24.56], [10.286, 5.588, 20.391], [3.612, 4.414, 24.562], [0.118, 8.226, 23.008], [5.363, 5.564, 24.125], [8.864, 4.083, 22.745], [3.349, 8.237, 13.296], [3.621, 9.652, 24.546], [8.868, 0.301, 24.133], [1.775, 1.465, 20.368], [5.363, 4.084, 22.75], [0.117, 4.416, 24.554], [7.118, 8.222, 23.012], [5.109, 0.293, 15.158], [0.114, 6.856, 24.479], [5.361, 6.811, 22.533], [4.329, 6.011, 18.808], [8.492, 6.552, 20.512], [5.372, 9.34, 22.73], [1.868, 6.816, 22.529], [6.941, 5.391, 17.438], [8.337, 5.468, 13.641], [7.112, 1.598, 24.517], [0.12, 9.653, 24.546], [0.117, 1.597, 24.507], [8.967, 1.716, 20.195], [3.619, 8.223, 23.009], [7.112, 6.856, 24.488], [7.21, 7.069, 14.234], [8.194, 9.66, 16.758], [0.982, 8.242, 14.772], [3.006, 7.352, 15.891], [8.859, 6.812, 22.53], [7.122, 9.653, 24.551], [6.851, 5.562, 20.37], [5.399, 0.308, 19.461], [3.571, 7.769, 20.862], [1.867, 5.564, 24.118], [7.178, 8.073, 20.956], [7.113, 2.97, 23.042], [9.585, 2.77, 18.483], [6.531, 9.986, 17.997], [8.865, 5.564, 24.12], [1.613, 4.946, 17.598], [5.947, 8.107, 18.643], [5.37, 0.302, 24.134], [1.871, 1.559, 22.554], [10.085, 3.37, 16.32], [8.868, 9.341, 22.728], [1.871, 0.302, 24.132], [3.005, 9.968, 15.282], [0.418, 4.215, 19.169], [5.463, 7.047, 20.26], [3.794, 1.826, 15.743], [5.832, 6.167, 15.158], [1.894, 0.779, 16.887], [6.076, 2.322, 14.436], [10.243, 9.282, 19.057], [5.121, 8.841, 12.182], [9.222, 8.111, 11.035], [5.14, 3.141, 18.667], [0.45, 9.336, 17.01], [6.264, 3.334, 16.546], [5.002, 7.031, 16.898], [8.728, 7.251, 18.59], [3.541, 2.491, 20.894], [0.323, 9.496, 12.548], [5.286, 9.278, 16.487], [7.578, 2.881, 13.177], [10.389, 1.298, 16.273], [9.496, 9.832, 15.321], [2.254, 4.919, 20.079], [6.217, 6.85, 12.358], [0.931, 6.816, 16.608], [3.995, 4.261, 16.471], [0.241, 2.868, 20.83], [3.336, 3.893, 13.928]]}, "structure_after_r2SCAN": {"cell_angstrom": [10.5, 10.5, 30.0], "elements": "Si O Si Si Si O O Si O O Si O O O O O Si O Si O O O O Si O Si Si O O O O Si O O O Si Si Si O O O Si Si Si Si O Si O O O O O O Si O O Si O O O O O O O O O Si O O Si O O Hf Hf O O O O Hf O Hf O O O O O O O Hf O O O O Hf Hf O O O Hf Hf O O Hf Hf O O O Hf O O O O O O O Hf Hf O Hf O O O O O O O O Hf O Hf O Hf Hf O O Hf O Hf O Hf O Hf Hf O O Ce O Ce Ce O O O Gd Gd O O O O Ce O Ce O O Ce O O O", "tags": "00010100000110000111010101100011010000111011011010101100001101001110101121222121112211121121222212212221221122112221221111221112121121122122111111111111111111111111111", "positions_angstrom": [[4.517, 4.554, 6.429], [3.075, 4.313, 7.123], [4.161, 9.939, 6.447], [9.865, 8.237, 12.547], [8.043, 7.101, 6.512], [4.317, 0.589, 10.493], [4.951, 3.144, 5.773], [3.866, 0.668, 8.927], [1.1, 3.578, 8.79], [8.564, 9.489, 8.878], [5.426, 1.963, 6.79], [4.486, 0.598, 13.078], [9.064, 1.039, 13.576], [9.339, 2.092, 8.518], [1.422, 2.11, 6.682], [8.844, 5.83, 5.916], [1.598, 0.598, 7.263], [6.543, 4.423, 11.844], [2.426, 8.811, 14.751], [6.72, 9.377, 10.851], [9.036, 8.365, 6.574], [3.936, 2.842, 11.724], [6.899, 2.22, 7.356], [3.25, 4.16, 12.324], [2.257, 0.732, 8.741], [5.66, 5.681, 11.454], [8.278, 9.481, 10.46], [7.51, 6.721, 8.01], [4.508, 1.939, 8.144], [8.569, 0.456, 6.621], [8.989, 0.358, 11.025], [9.839, 5.546, 13.674], [5.689, 4.797, 7.536], [4.073, 5.444, 11.814], [2.621, 10.382, 6.227], [6.006, 6.187, 8.309], [9.541, 4.578, 6.631], [8.461, 1.982, 7.136], [0.906, 7.884, 18.625], [5.731, 6.094, 9.885], [6.035, 1.447, 16.763], [9.264, 9.726, 7.411], [4.848, 1.533, 11.778], [8.101, 6.542, 17.404], [1.624, 3.633, 7.236], [6.112, 9.099, 14.004], [9.963, 0.57, 12.291], [5.227, 0.574, 5.975], [8.754, 8.502, 13.701], [0.638, 4.596, 6.372], [0.573, 1.754, 12.051], [5.017, 7.252, 7.588], [-0.073, 5.445, 15.177], [2.917, 3.615, 15.464], [9.304, 4.631, 8.265], [4.519, 5.859, 5.438], [5.155, 7.275, 5.961], [0.322, 10.137, 7.455], [0.021, 6.745, 12.789], [10.086, 3.983, 13.167], [6.736, 7.377, 5.577], [8.296, 7.371, 16.009], [4.384, 8.617, 5.54], [4.37, 9.854, 8.086], [1.744, 4.176, 11.725], [9.81, 3.6, 10.719], [0.39, 3.352, 11.908], [8.979, 3.137, 6.114], [9.387, 5.498, 17.574], [10.008, 3.449, 9.15], [6.427, 1.76, 11.792], [8.141, 3.576, 15.544], [3.242, 3.408, 23.027], [1.42, 7.269, 20.444], [8.485, 1.997, 22.542], [3.244, 2.035, 24.502], [1.494, 4.526, 22.725], [1.703, 0.436, 18.979], [-0.257, 3.411, 23.023], [6.87, 3.006, 20.842], [5.047, 2.374, 20.306], [1.376, 3.266, 15.803], [4.99, 1.997, 22.541], [3.24, 7.295, 24.473], [1.597, 3.022, 18.72], [-0.272, 8.513, 20.867], [-0.343, 0.813, 20.444], [1.497, 9.782, 22.713], [3.142, 4.639, 18.565], [7.852, 0.581, 19.321], [6.742, 4.856, 24.546], [9.928, 5.996, 20.41], [3.239, 4.853, 24.548], [-0.255, 8.666, 22.994], [4.99, 6.004, 24.111], [8.491, 4.523, 22.731], [3.214, 8.52, 13.376], [3.248, 10.092, 24.532], [8.495, 0.741, 24.119], [1.429, 1.873, 20.384], [4.99, 4.523, 22.736], [-0.256, 4.856, 24.54], [6.745, 8.662, 22.998], [4.864, 0.67, 15.19], [-0.259, 7.295, 24.465], [4.988, 7.25, 22.519], [4.047, 6.372, 18.802], [8.122, 6.95, 20.544], [4.999, 9.78, 22.716], [1.494, 7.255, 22.515], [6.728, 5.735, 17.514], [8.241, 5.652, 13.6], [6.739, 2.038, 24.503], [-0.254, 10.093, 24.532], [-0.256, 2.037, 24.493], [8.616, 2.143, 20.235], [3.246, 8.663, 22.995], [6.739, 7.296, 24.474], [7.086, 7.215, 14.203], [8.101, 9.936, 17.086], [0.799, 8.552, 14.794], [2.806, 7.712, 15.947], [8.486, 7.252, 22.516], [6.749, 10.092, 24.537], [6.477, 5.992, 20.387], [5.043, 0.703, 19.424], [3.194, 8.189, 20.844], [1.494, 6.004, 24.104], [6.828, 8.488, 20.945], [6.74, 3.409, 23.029], [9.271, 3.154, 18.498], [6.243, 10.368, 18.044], [8.492, 6.003, 24.106], [1.335, 5.278, 17.604], [5.631, 8.494, 18.647], [4.997, 0.741, 24.12], [1.498, 1.999, 22.54], [9.846, 3.649, 16.395], [8.494, 9.78, 22.714], [1.498, 0.741, 24.118], [2.788, 10.33, 15.291], [0.099, 4.634, 19.209], [5.098, 7.469, 20.259], [3.606, 2.166, 15.838], [5.747, 6.261, 15.158], [1.657, 1.086, 16.96], [5.886, 2.518, 14.445], [9.775, 9.667, 18.997], [5.04, 8.994, 12.221], [9.121, 8.219, 11.101], [4.817, 3.503, 18.668], [0.264, 9.714, 16.977], [6.001, 3.724, 16.55], [4.844, 7.329, 16.859], [8.427, 7.622, 18.628], [3.192, 2.932, 20.868], [0.243, 9.648, 12.534], [5.126, 9.626, 16.432], [7.458, 3.052, 13.223], [10.128, 1.594, 16.307], [9.231, 10.068, 15.406], [1.908, 5.37, 20.064], [6.102, 6.98, 12.341], [0.723, 7.113, 16.597], [3.692, 4.627, 16.497], [-0.117, 3.282, 20.847], [3.147, 4.081, 13.938]]}, "run_times": ["melt and quench of 2 cells with the learned potential PET-MAD, 64 runs (167 atoms): 2,707 to 6,148 s each on 4 vCPUs (AMD EPYC, Intel Xeon).", "r²SCAN relaxation in VASP, 127 runs (167 atoms): 1,610 to 22,745 s each on 16 vCPUs (AMD EPYC, Intel Xeon).", "HSE06 single point in VASP, 4 runs (167 atoms): 1,684 to 2,945 s each on 16 vCPUs (AMD EPYC, Intel Xeon).", "r²SCAN relaxation in VASP, with no result as it passed its time limit: 24,004 s on 16 vCPUs (Intel Xeon)."]}